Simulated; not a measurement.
{"formula": "CsHoZnTe3", "space_group": "Cmcm", "property": "the gap's shift by zero-point motion and by warming, and its slope", "method": {"name": "the gap with temperature, starting from the crystal as relaxed in r²SCAN+rVV10", "program": "VASP 6.6.1; our DFT code; the learned potential PET-OMat", "settings": {"functional": "r2SCAN"}, "run_in": "r²SCAN", "in_general": "Second-order perturbation theory (Allen, Heine and Cardona, non-adiabatic) shifts the ground state's band edges by PBEsol's or r²SCAN's harmonic phonons, corrected for long polar waves. Thermal expansion comes from a learned potential, which relaxes the crystal itself, and its effect from the ground state's method. Anharmonicity, spin–orbit coupling and excitons are omitted. PBE's zero-point shifts mostly lie within 25% of measured ones (Miglio and others, 2020), and slopes are usually too gentle. A run that names no functional takes r²SCAN where the tool allows that for the crystal, and otherwise PBEsol. In our tests on 15 crystals, r²SCAN's zero-point shifts were 40% over measured ones at the median. PBEsol's shifts are ABINIT's or Quantum ESPRESSO 7.5's, with our own pseudopotentials. r²SCAN's are VASP's, from displaced supercells. Our scripts join the sums and work out α, the expansion, supercells' force constants and, outside ABINIT, the longest waves.", "caveats": ["Its expansion is a learned potential's. Such potentials' expansions are typically 10 to 20% off measurement, and they often err on which axis expands more.", "Our PAW files hold the 4f electrons of Ho in the core, as those of a trivalent ion, so its 4f moments and levels are left out unless a method treats that shell by name."]}, "values": {"zero-point_shift_of_the_gap_with_r²SCAN's_phonons_in_meV": null, "shift_of_the_gap_at_300_K_from_the_static_crystal's_with_r²SCAN's_phonons_in_meV": null, "change_of_the_gap_with_temperature_near_300_K_with_r²SCAN's_phonons_in_meV/K": null, "change_of_the_gap_with_temperature_near_300_K_at_a_fixed_lattice_with_r²SCAN's_phonons_in_meV/K": -0.337, "zero-point_shift_of_the_gap_at_a_fixed_lattice_with_r²SCAN's_phonons_in_meV": -72, "shift_of_the_gap_at_300_K_at_a_fixed_lattice_with_r²SCAN's_phonons_in_meV": -150, "band_gap_at_300_K_with_r²SCAN's_phonons_in_eV": null, "Fröhlich_coupling_α_of_the_more_strongly_coupled_carrier_with_r²SCAN's_phonons": 1.8}, "structure": {"cell": {"a": 4.364, "b": 16.744, "c": 11.568}, "sites": [["Cs", "4c", 0, 0.2554, 0.25], ["Ho", "4a", 0, 0, 0], ["Zn", "4c", 0, 0.5402, 0.25], ["Te", "4c", 0, 0.9419, 0.25], ["Te", "8f", 0, 0.3775, 0.5562]], "relaxed_in": "r²SCAN+rVV10", "starting_structure": "a measured one from the Crystallography Open Database"}, "notes_on_the_results": {"notes": ["The gap with temperature, by the non-adiabatic theory of Allen, Heine and Cardona in VASP, with r²SCAN's electrons and harmonic phonons in the ground state's own cell. Between the ground state's band edges this calculation has a gap of 1.74 eV.", "At a fixed lattice, zero-point motion moves the valence edge (at Γ) by +33 meV and the conduction edge (at the zone-boundary point k = (0, 1, 0)) by −38, and so the gap by −72. At 300 K these are +72, −78 and −150 meV.", "For comparison, the long-range field of polar phonons alone would bind a hole by 26 meV (α = 1.6, with ⟨√m⟩² = 0.54 electron masses), and an electron by 29 meV (α = 1.8, with ⟨√m⟩² = 0.66 electron masses). That is Fröhlich's αħω, with ε∞ = 6.1, ε₀ = 11.3 and a mean polar phonon of 17 meV. The Born charges and ε∞ are by perturbation theory in our DFT code, with r²SCAN.", "The phonons' mean energy is 12 meV. The atoms' root mean square displacements along one axis at 0 and 300 K are, in pm: Zn 5.1 and 13.3; Te 4.1 and 11.7; Cs 5.1 and 15.8; Ho 3.8 and 11.6.", "The thermal expansion is by the quasi-harmonic approximation to first order, in the learned potential PET-OMat, on a structure that the potential relaxed and DFT didn't. Put on the ground state's own cell, it changes the volume by +0.35% at 0 K and +2.11% at 300 K, by which temperature it has changed a by +0.94%, b by +0.46% and c by +0.70%. In r²SCAN+rVV10 that moves the gap by +12 and +61 meV, with a slope of +0.169 meV/K near 300 K. Such potentials' expansions are typically 10 to 20% off measurement, and they often err on which axis expands more. No other learned potential that this tool uses knows all its elements, to check that by.", "At a fixed lattice, the gap changes by −0.337 meV/K near 300 K. With the expansion's +12 and +61 meV, its shifts at 0 and 300 K would be −60 and −89 meV, with a slope of −0.168 meV/K, but those totals count as no value.", "The phonons were calculated in one supercell, of 72 atoms and with one wave vector for its electrons, and interpolated to a mesh of 18×18×8, with a correction for longer polar waves. Halving that mesh moves the shifts at 0 and 300 K by 20 and 19 meV, and the slope by 0.01 meV/K. Another valley lies close to the conduction edge, and may shift differently. The sum's broadening, of 20 meV, makes the polar phonons' part of the slope a tenth or two too steep. The conduction edge's shift was taken 0.04 Å⁻¹ from it, at the nearest point that the sums' meshes hold, which makes it less sure. Spin–orbit coupling is left out, which with Te can change an edge and its shift."]}, "run_times": {"this_calculation": ["Our DFT code, r²SCAN single point (12 atoms, 48 k-points): 15 s on 4 vCPUs (AMD EPYC).", "Our DFT code, r²SCAN DFPT permittivity and Born charges with their ground state (12 atoms, 48 k-points, 768-point k-mesh for the field's response in a reduced basis): 4.5 min on 16 vCPUs (AMD EPYC).", "The learned potential PET-OMat, relaxation, and quasi-harmonic phonons in supercells (12-atom unit cell): 69 s on 4 vCPUs (AMD EPYC).", "Our DFT code, r²SCAN+rVV10 single point, 3 runs (12 atoms, 120 k-points): 26 s each on 4 vCPUs (AMD EPYC), summing to 78 s.", "Our DFT code, r²SCAN+rVV10 single point (12 atoms, 120 k-points): 17 s on 16 vCPUs (Intel Xeon).", "Our DFT code, r²SCAN+rVV10 single point with band energies, 4 runs (12 atoms, 24 k-points, bands at 54 k-points): 7 to 39 s each on 16 vCPUs, summing to 61 s.", "Our DFT code, r²SCAN+rVV10 single point with band energies, 2 runs (12 atoms, 24 k-points, bands at 4 k-points): 11 to 13 s each on 4 vCPUs (Intel Xeon)."]}}